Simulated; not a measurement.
{"formula": "Au0.5Fe0.5", "space_group": "Im-3m", "property": "random alloy", "of": {"alloy": "Au1-xFex", "x": 0.5}, "method": {"name": "r²SCAN on a special quasirandom cell of 60 atoms, at 0 K and without the entropy of mixing", "program": "The DFT code, and icet 4.0 for the arrangement", "known_error": "In our tests on eight alloys of two metals, the mixing energy missed the measured or fitted one by 17 meV per atom on average, and by 48 in Cu–Au; but only one of those (Fe–V) had Cr, Fe or Co, and in other tests the formation energies of several compounds of these metals were 100 to 200 meV per atom off."}, "notes": ["The cell's spins were started in the ferromagnetic order that was found for Fe. No other start was tried, so a lower state may exist, and a real alloy's spins may be disordered. The mixing energy is taken from each end member's own lowest state, which for Au has no moments.", "In our tests on metals, r²SCAN made strong magnets' moments 14% too large on average, and gave moments to many that have no magnetic order, which can also shift a mixing energy.", "The distances are means over each shared site's 8 nearest atoms in the structure that is given, and leave out any bond that the cell has formed since.", "r²SCAN puts the magnetic metals Cr, Fe and Co too low in energy beside many of their compounds, so one that has been made can seem unstable, most of all where that element is among its competing phases. In our tests, the formation energies of CoSb, Co₂P, Zr₂Co, HfCo₂, FeGe, FeSi and Cr₃Si lay about 0.1 to 0.2 eV per atom above measured ones, but those of Pt's alloys with Cr or Fe (CrPt₃, FePt, FePt₃ and Fe₃Pt) lay about as far below."], "caution": "Some of these results are doubtful; see the notes after them.", "structure": {"cell": {"a": 3.209}, "sites": [[{"Au": 0.5, "Fe": 0.5}, "2a", 0, 0, 0]], "relaxed_in": "r²SCAN", "starting_structure": "one between the relaxed Au and Fe, both begun in the structure of Au, which is a calculated one from the Materials Cloud three-dimensional crystals database, as copied in the data set Massive Atomic Diversity"}, "values": {"mixing_energy_meV_per_atom": 95.3, "interaction_parameter_eV_per_shared_site": 0.381, "formation_energy_eV_per_atom": 0.105, "net_spin_moment_μB_per_atom": 1.53, "mean_sizes_of_spin_moments_in_atomic_spheres_μB": {"Au": 0.06, "Fe": 3.1}, "density_g_per_cm3": 13.91, "volume_Å3_per_atom": 15.09, "volume_above_vegards_law_percent": 13.9, "mean_lengths_of_the_given_structures_bonds_Å": {"Au–Au": 2.85, "Au–Fe": 2.79, "Fe–Fe": 2.72}}, "ground_state": {"method": "r²SCAN", "program": "dft", "energy_above_hull_meV_per_atom": 105}, "notes_on_the_results": {"notes": ["The cell didn't keep the structure that is given, since it was strained by 21%, so its values are those of a distorted form.", "Among measured and predicted phases the hull is of Au in its lowest form and Fe in its lowest form, and lies 10 meV per atom below the end members in this structure, from which the mixing energy is taken.", "The mixing energy takes the end members on their usual meshes, and would be 96.2 meV per atom with them on the cell's own k-points. In our tests on small cells of metals, the k-points left errors of up to 4 meV per atom in the mixing energy.", "The structure is the supercell's average, in Au's symmetry, and the atoms lie up to 0.46 Å from its sites. A learned potential took the relaxation's first steps, and DFT finished it.", "The formation energy is relative to fcc Au and ferromagnetic bcc Fe.", "Another structure of this formula, one from the Materials Project in space group R-3m, lies 118 meV per atom above the crystal."]}, "run_times": {"this_property": ["r²SCAN single point, 3 runs (1 atom): from 2 s (8×8×8 k-mesh, spin-polarised) to 3 s (15×15×15 k-mesh, light settings) on 4 vCPUs (AMD EPYC), summing to 7 s.", "r²SCAN relaxation, 2 runs (1 atom): 6 s (18×18×18 k-mesh, 5 steps) and 13 s (23×23×23 k-mesh, 8 steps) on 4 vCPUs (AMD EPYC).", "r²SCAN single point with band energies (1 atom, 14×14×14 k-mesh, bands at 376 k-points): 3 s on 4 vCPUs (AMD EPYC).", "r²SCAN single point with density of states (1 atom, 20×20×20 k-mesh): 4 s on 4 vCPUs (AMD EPYC).", "r²SCAN+SOC single point with density of states (1 atom, 20×20×20 k-mesh): 5 s on 4 vCPUs (AMD EPYC).", "The learned potential PET-OMat, first guess at the structure, which DFT may not use (1 atom): 9 s on 4 vCPUs (AMD EPYC).", "r²SCAN single point, 17 runs: from 4 s (1 atom, 17×17×17 k-mesh, light settings) to 56 s (1 atom, 6,000 k-points, spin-polarised) on 4 vCPUs (Intel Xeon), summing to 3.3 min.", "r²SCAN single point (60 atoms, 100 k-points, spin-polarised): 22 min on 16 vCPUs (Intel Xeon).", "r²SCAN relaxation, 4 runs (1 atom, spin-polarised): from 6 s (15×15×15 k-mesh, 4 steps) to 21 s (16,384 k-points, 4 steps) on 4 vCPUs (Intel Xeon), summing to 45 s.", "r²SCAN relaxation, 6 runs (spin-polarised): from 7 s (2 atoms, 8,664 k-points, 7 steps) to 8.1 min (60 atoms, 48 k-points, 3 steps) on 16 vCPUs (Intel Xeon), summing to 9.4 min.", "r²SCAN single point with band energies (1 atom, 16,384 k-points, bands at 514 k-points, spin-polarised): 14 s on 4 vCPUs (Intel Xeon).", "The learned potential PET-OMat, relaxations of the shaken end members, with the choice of their supercell (60 atoms): 28 s on 4 vCPUs (Intel Xeon).", "icet and the learned potential PET-OMat, search for a special quasirandom structure, and its relaxation to start DFT from (60 atoms): 80 s on 4 vCPUs (Intel Xeon).", "r²SCAN relaxation, unconverged (60 atoms, 48 k-points, spin-polarised, 6 steps): 28 min on 16 vCPUs (Intel Xeon).", "Together these used 16 vCPU-hours.", "Of these, the runs added for a random alloy's supercell (methods run: r²SCAN, a learned potential) used 16 vCPU-hours.", "A calculation may also rest on runs that weren't added for it.", "Its runs, timed or not, include those on its pure end members."]}}